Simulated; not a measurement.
{"reaction": "Ti(OH)(OMe)3 → Ti(OH)(OMe)2 + OMe", "what": "Loss of OMe from hydroxotrimethoxotitanium as a radical, in the gas", "ligands": {"OH": "hydroxo", "OMe": "methoxo"}, "about": "Each species is calculated as one uncharged molecule in vacuum, in its lowest form found, whatever its form in a real solid, liquid or vapour. Molecules are chosen to fill series, and some have never been made.", "series": ["Loss of OMe from M(OH)(OMe)3 as a radical, in the gas", "Loss of X from Ti(OH)X3 as a radical, in the gas", "Loss of OMe from Ti(OMe)3Z as a radical, in the gas"], "method": {"program": "The DFT code, in Gaussian basis sets, with all electrons and scalar relativity (X2C).", "structures": "Shapes, conformers and spins were searched with the learned potential OrbMol-v2. The lowest few of each spin were then relaxed in PBE0-D3(BJ), which also gave the harmonic vibrations. That used x2c-TZVPPall on C and H, and the energies' basis on other atoms.", "energies": "Single points on those structures, each with a search for lower electronic states, in x2c-TZVPPall (quadruple zeta from K on) with added diffuse functions, and with no counterpoise correction. Open shells are unrestricted, and so is a singlet where that lowers it. Each species has the spin that is lowest in ωB97M-V, which is the main method. ωB97M(2) is a double hybrid. Its second-order term can fail badly for a partly filled d shell, above all in the first row.", "CCSD(T)": "On restricted Hartree–Fock orbitals, in x2c-TZVPPall, plus MP2's change on going to x2c-QZVPPall with added diffuse functions. Hf to Hg instead have cc-pwCVTZ-PP and cc-pwCVQZ-PP, with core potentials. The valence is correlated, with any shells just under it, and the rest is frozen. It isn't extrapolated to a complete basis.", "thermal_terms": "An ideal gas at 1 bar, of rigid rotors with PBE0-D3(BJ)'s unscaled harmonic vibrations. The entropy of modes under about 100 cm⁻¹ is damped by Grimme's formula. Only one conformer counts, so entropies and free energies of floppy molecules are rough. All the methods share these terms, and the spin–orbit shift.", "charges_and_bond_orders": "Intrinsic charges and spin populations come from the DFT code's own form of intrinsic atomic orbitals, and bond orders are Wiberg–Mayer indices in similar orbitals.", "spin_orbit_coupling": "Only degenerate radicals' first-order lowering is counted, from their PBE0 orbitals, or for a free atom from the DFT code's built-in PBE atom."}, "check_against_measurements": "This reaction counts as unchecked, as the check had too few cases like it. On 30 measured transition metals' bond enthalpies (nearly all to F, Cl or methyl, and none of them to Zr or Hf), ωB97M-V is off by a mean of 18 kJ/mol (4.8%), and passes the marks that were set beforehand.", "check_of_the_search": "Of 139 random reactions that were searched again, with 2.5 times the effort and other random starts, 0 of 263 species and 2 of 32 saddles came out over 4 kJ/mol lower. The largest fall in a barrier was 41 kJ/mol (13%). The reaction enthalpies moved by a mean of 0.1 kJ/mol (0.04%). That leaves out 1 whose repeat hadn't ended.", "doubts": ["Some of these results are doubtful; see the notes after them."], "products_less_reactants": {"enthalpy_at_298_K_kJ_per_mol": {"ωB97M-V": 371.3, "PBE0-D3(BJ)": 371.9, "r²SCAN-D4": 394.2, "ωB97M(2)": 391.8, "CCSD(T)": 398.8}, "agreement": "The 5 values agree on its sign. They span 28 kJ/mol, or 7% of ωB97M-V's.", "its_parts_kJ_per_mol": {"ωB97M-V electronic energy": 385.8, "spin–orbit shift": -0.8, "PBE0-D3(BJ) zero-point energy": -15.6, "heating to 298 K": 1.9}, "PBE0-D3(BJ)_entropy_at_298_K_J_per_mol_K": 169, "ωB97M-V_Gibbs_energy_at_1_bar_kJ_per_mol": {"298 K": 321, "500 K": 284, "700 K": 246}, "D3(BJ)_dispersion's_part_of_PBE0's_value_kJ_per_mol": 9.4}, "the_broken_bond_in_PBE0-D3(BJ)": {"ligand": "OMe", "distances_Å": {"Ti–O": 1.785}, "bond_order": 0.98, "relaxed_force_constant_N_per_m": 359, "ligand's_intrinsic_charge_e": -0.37, "ligand's_Bader_charge_e": -0.57, "electronic_energy_to_part_the_unrelaxed_fragments_kJ_per_mol": 449, "their_relaxation_afterwards_kJ_per_mol": {"the rest": -58, "the ligand": -4}}, "ceilings_on_the_rate": {"method": "A rough ceiling, as no path was searched: the equilibrium constant, times the rate at which the two products would rejoin if every collision of hard spheres 5 Å across did so, and at most kT/h. A barrier to rejoining, a change of spin or the need to line up makes the real rate lower, perhaps by powers of ten. It's the forward rate alone, in the high-pressure limit, so a small molecule at a reactor's pressure can be far slower, and a surface far faster. The rates aren't checked against measurements, and an error of 10 kJ/mol changes one 8-fold at 300 °C. The methods share their entropies, whose error can be tenfold too, and isn't in the spread.", "200 °C": {"log10_of_the_rate_per_s": {"ωB97M-V": -22.0, "PBE0-D3(BJ)": -22.1, "r²SCAN-D4": -24.5, "ωB97M(2)": -24.3, "CCSD(T)": -25.0}, "spread_across_methods_in_powers_of_ten": 3.0, "in_ωB97M-V": {"set_by": "the products' parting", "ΔH_kJ_per_mol": 370, "log10_of_the_prefactor_of_exp(−ΔH/RT)_per_s": 18.9}}, "300 °C": {"log10_of_the_rate_per_s": {"ωB97M-V": -14.8, "PBE0-D3(BJ)": -14.8, "r²SCAN-D4": -16.9, "ωB97M(2)": -16.6, "CCSD(T)": -17.3}, "spread_across_methods_in_powers_of_ten": 2.5, "in_ωB97M-V": {"set_by": "the products' parting", "ΔH_kJ_per_mol": 369, "log10_of_the_prefactor_of_exp(−ΔH/RT)_per_s": 18.9}}, "400 °C": {"log10_of_the_rate_per_s": {"ωB97M-V": -9.7, "PBE0-D3(BJ)": -9.8, "r²SCAN-D4": -11.5, "ωB97M(2)": -11.3, "CCSD(T)": -11.8}, "spread_across_methods_in_powers_of_ten": 2.1, "in_ωB97M-V": {"set_by": "the products' parting", "ΔH_kJ_per_mol": 368, "log10_of_the_prefactor_of_exp(−ΔH/RT)_per_s": 18.9}}}, "species": [{"species": "Ti(OH)(OMe)3", "name": "hydroxotrimethoxotitanium", "formula": "C3H10O4Ti", "spin": "singlet", "starts_relaxed": {"by the learned potential": 32, "by DFT, until clearly higher": 3}, "in_PBE0-D3(BJ)": {"bonds_to_the_centre": [{"ligand": "OH", "count": 1, "distances_Å": {"Ti–O": 1.821}, "bond_order": 0.93, "relaxed_force_constant_N_per_m": 337, "ligand's_intrinsic_charge_e": -0.43}, {"ligand": "OMe", "count": 3, "distances_Å": {"Ti–O": 1.783}, "bond_order": 0.99, "relaxed_force_constant_N_per_m": 360, "ligand's_intrinsic_charge_e": -0.36}], "angles_degrees": {"O–Ti–O": [107, 108, 110, 111]}, "centre's_charge_e": {"intrinsic": 1.52, "Bader": 2.33}, "dipole_moment_D": 2.09, "highest_filled_level_eV": -7.87, "orbital_gap_eV": 7.12, "zero_point_energy_kJ_per_mol": 361.2, "entropy_at_298_K_J_per_mol_K": 497, "strongest_harmonic_infrared_bands_[cm⁻¹,km/mol]": [[657, 218], [742, 224], [1170, 304], [1192, 858], [3009, 273]], "atoms_Å": "Ti 0.000 0.000 0.000; O -0.150 -1.052 -1.479; H -0.060 -0.801 -2.397; C 0.502 -1.465 2.628; O -0.085 -1.054 1.435; H -0.152 -1.228 3.473; H 1.467 -0.973 2.787; H 0.664 -2.547 2.612; C -2.521 1.631 0.597; O -1.314 1.206 0.052; H -2.763 1.072 1.507; H -2.465 2.694 0.848; H -3.333 1.490 -0.123; C 2.112 2.179 0.011; O 1.534 0.913 -0.013; H 1.347 2.963 0.016; H 2.733 2.294 0.904; H 2.749 2.319 -0.868"}}, {"species": "Ti(OH)(OMe)2", "name": "hydroxodimethoxotitanium", "formula": "C2H7O3Ti", "spin": "doublet", "⟨S²⟩_in_ωB97M-V": 0.752, "starts_relaxed": {"by the learned potential": 32, "by DFT, until clearly higher": 1}, "in_PBE0-D3(BJ)": {"bonds_to_the_centre": [{"ligand": "OH", "count": 1, "distances_Å": {"Ti–O": 1.812}, "bond_order": 0.93, "relaxed_force_constant_N_per_m": 271, "ligand's_intrinsic_charge_e": -0.46}, {"ligand": "OMe", "count": 2, "distances_Å": {"Ti–O": 1.788}, "bond_order": 0.96, "relaxed_force_constant_N_per_m": 410, "ligand's_intrinsic_charge_e": -0.41}], "angles_degrees": {"O–Ti–O": [119, 120, 121]}, "centre's_charge_e": {"intrinsic": 1.28, "Bader": 1.93}, "centre's_intrinsic_spin_population": 1.07, "dipole_moment_D": 0.85, "highest_filled_level_eV": -5.37, "orbital_gap_eV": 4.39, "zero_point_energy_kJ_per_mol": 250.1, "entropy_at_298_K_J_per_mol_K": 433, "strongest_harmonic_infrared_bands_[cm⁻¹,km/mol]": [[750, 248], [1223, 763], [1248, 238], [3008, 210], [4005, 189]], "atoms_Å": "Ti 0.000 0.000 0.000; O 1.028 1.406 0.502; H 1.608 2.128 0.286; C -1.512 -1.639 2.257; O -0.863 -0.948 1.247; H -2.019 -0.946 2.935; H -0.797 -2.226 2.841; H -2.259 -2.323 1.841; C -0.416 -0.941 -2.991; O -0.161 -0.441 -1.723; H -1.105 -1.790 -2.947; H 0.513 -1.276 -3.464; H -0.862 -0.167 -3.624"}}, {"species": "OMe", "name": "methoxyl radical", "formula": "CH3O", "smiles": "C[O]", "spin": "doublet", "⟨S²⟩_in_ωB97M-V": 0.754}], "notes_on_the_results": {"doubts": ["ωB97M-V's reaction energy is 28 kJ/mol below CCSD(T)'s 413 (both electronic), so the main value is unsure."]}, "run_times": ["search over shapes, conformers and spins, with the learned potential OrbMol-v2, 3 runs (5 to 18 atoms): 16 to 120 s each on 4 vCPUs (AMD EPYC).", "PBE0-D3(BJ) relaxations and vibrations, in the DFT code (18 atoms): 399 s on 8 vCPUs (AMD EPYC).", "single points in four functionals, with PBE0's charges and bond orders, in the DFT code (18 atoms): 111 s on 8 vCPUs (AMD EPYC).", "PBE0-D3(BJ) relaxations and vibrations, in the DFT code, 2 runs (5 to 13 atoms): 26 to 273 s each on 4 vCPUs (AMD EPYC).", "single points in four functionals, with PBE0's charges and bond orders, in the DFT code, 2 runs (5 to 13 atoms): 17 to 254 s each on 4 vCPUs (AMD EPYC, Intel Xeon).", "CCSD(T) in a triple-zeta basis, and MP2 in a quadruple-zeta one, in the DFT code, 2 runs (13 to 18 atoms): 495 to 733 s each on 16 vCPUs (AMD EPYC).", "CCSD(T) in a triple-zeta basis, and MP2 in a quadruple-zeta one, in the DFT code (5 atoms): 16 s on 4 vCPUs (AMD EPYC).", "PBE0-D3(BJ) single points of the two unrelaxed fragments, in the DFT code (13 atoms): 18 s on 4 vCPUs (AMD EPYC)."]}